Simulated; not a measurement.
{"formula": "Ga2Te3", "space_group": "Imm2", "property": "effective masses", "method": {"name": "r²SCAN+rVV10 without spin–orbit coupling or phonons, as the bare bands' conductivity masses, averaged over each edge's carriers at 300 K", "program": "The DFT code and BoltzTraP2 26.3.1"}, "notes": ["A carrier's mass is the harmonic mean over directions.", "The distance to the next band is the least at one k-point, among the states within 0.1 eV of the edge.", "Coordinates of k are in the reciprocal axes of the conventional cell.", "The remaining notes are on the crystal's structure and ground state.", "Without spin–orbit coupling, a narrow gap in r²SCAN+rVV10 of a compound of Sb, Te, Hg or Tl can be too wide as well as too narrow."], "caution": "Some of these results are doubtful; see the notes after them.", "values": {"electron_mass_mₑ": 0.26, "electron_masses_by_direction_mₑ": {"along a": 0.17, "along c": 0.24, "along b": 0.78}, "electron_density_of_states_mass_mₑ": 0.77, "effective_density_of_conduction_states_at_300_K_per_cm3": 1.7e+19, "conduction_bottom_at": "near k = (0, 1, 0.35)", "distance_to_the_next_conduction_band_eV": 0.08, "hole_mass_mₑ": 0.59, "hole_masses_by_direction_mₑ": {"along a": 0.25, "along c": 1.2, "along b": 3.9}, "hole_density_of_states_mass_mₑ": 1.1, "effective_density_of_valence_states_at_300_K_per_cm3": 2.7e+19, "valence_top_at": "zone-boundary point k = (0, 1, 0)", "distance_to_the_next_valence_band_eV": 0.84}, "measured": ["Measured on Ga2Te3 (α, cubic, F-43m): electron mass 0.39 m_e.", "Measured on Ga2Te3 (α, cubic, F-43m): hole mass 0.23 m_e."], "structure": {"cell": {"a": 4.155, "b": 12.533, "c": 6.013}, "sites": [["Ga", "4d", 0, 0.1613, 0], ["Te", "2a", 0, 0, 0.2603], ["Te", "4d", 0, 0.3439, 0.2208]], "relaxed_in": "r²SCAN+rVV10", "starting_structure": "a calculated one from the Materials Project"}, "ground_state": {"method": "r²SCAN+rVV10", "program": "dft", "energy_above_hull_meV_per_atom": 11, "magnetic_order": "none"}, "notes_on_the_results": {"notes": ["The gap of these bands, 0.52 eV, is well under HSE06's with spin–orbit coupling, 0.93, so a light band's mass is probably too light.", "The remaining notes are on the crystal's structure and ground state.", "The crystal lies 11 meV per atom above another structure of this formula, one from the Materials Project in space group Cc."], "on_the_method": {"known_error": "These bands' gap is far from HSE06's, which our tests don't cover, and a light band's mass can then be off by a factor of two or more."}}, "run_times": {"this_property": ["r²SCAN+rVV10 single point with band energies, 2 runs (5 atoms, 135 k-points): 12 s (bands at 1 k-point) and 18 s (bands at 65 k-points) on 4 vCPUs (AMD EPYC).", "r²SCAN+rVV10 single point with band energies, 5 runs (5 atoms, 135 k-points): from 10 s (bands at 255 k-points) to 17 s (bands at 320 k-points) on 16 vCPUs (AMD EPYC), summing to 62 s.", "BoltzTraP2, band interpolation and Boltzmann transport (5 atoms, 3 bands, 818 irreducible k-points): 31 s on 4 vCPUs (Intel Xeon).", "Together these used 21 vCPU-minutes."]}}